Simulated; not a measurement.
{"formula": "LiBNH5", "space_group": "Pbca", "property": "orbital make-up of the electronic states", "method": {"name": "r²SCAN+rVV10, with Löwdin's projections of the states", "program": "our DFT code", "known_error": "In our tests on 61 crystals, our DFT code and VASP agreed within 0.05 eV on a centre and 1 point on a share nine times in ten, but another choice of orbitals often changes a share by 10 to 60% of itself, and typically moves a centre by 0.1 eV, or by 0.3 for an early metal's d and 0.7 for a metal's p."}, "notes": ["Our DFT code projects the states on free atoms' orbitals, made orthogonal by Löwdin's method, and our own script averages over energy, so counts and shares are approximate.", "A shell's centre is the mean energy of the middle 80% of its filled states, over all its element's atoms, and its marks are the means around their 10% and 90% points. Its count includes its share of the bonds, so a formally empty shell has one too.", "What a shell has below the lowest energy that is counted, as in the 2s bands of N, O and F, is left out, so its count can be short.", "Energies are from the valence-band top, and states are counted down to −12 eV. A shell may have gaps between its marks, so its centre is a mean and needn't be a level. Weight in a distant band can pull a mark far out, and the centre too.", "The shares of the highest filled and the lowest empty state are means over any states that are degenerate with them. Those within 0.3 eV can differ, since a flatter band nearby can outweigh that state.", "The remaining notes are on the crystal's structure and ground state.", "The gap in r²SCAN+rVV10 is typically 20 to 30% too narrow, by our tests."], "caution": "Some of these results are doubtful; see the notes after them.", "structure": {"cell": {"a": 5.075, "b": 6.856, "c": 13.385}, "sites": [["Li", "8c", 0.0732, 0.0516, 0.1745], ["B", "8c", 0.0441, 0.5986, 0.8503], ["N", "8c", 0.2056, 0.0667, 0.913], ["H", "8c", 0.0412, 0.561, 0.1778], ["H", "8c", 0.0977, 0.6927, 0.7749], ["H", "8c", 0.1295, 0.1962, 0.936], ["H", "8c", 0.141, 0.1832, 0.6072], ["H", "8c", 0.2576, 0.0079, 0.4771]], "relaxed_in": "r²SCAN+rVV10", "starting_structure": "a calculated one from the Materials Project"}, "values": {"filled_shells": {"B 2p": {"electrons_per_atom": 2.5, "centre_eV": -2.9, "lower_mark_eV": -5.1, "upper_mark_eV": -1.2}, "N 2p": {"electrons_per_atom": 4.3, "centre_eV": -3.68, "lower_mark_eV": -7.0, "upper_mark_eV": -0.3}, "H 1s": {"electrons_per_atom": 0.8, "centre_eV": -4.01, "lower_mark_eV": -7.7, "upper_mark_eV": -0.9}}, "shares_within_0.3_eV_of_the_valence_band_top_percent": {"N 2p": 56, "H 1s": 26, "B 2p": 11, "the rest": 7}, "shares_within_0.3_eV_of_the_conduction_band_bottom_percent": {"B 2p": 29, "H 1s": 26, "N 2p": 2, "the rest": 43}, "shares_of_the_highest_filled_state_percent": {"N 2p": 53, "H 1s": 28, "B 2p": 13, "the rest": 6}, "shares_of_the_lowest_empty_state_percent": {"B 2p": 30, "H 1s": 26, "N 2p": 1, "the rest": 43}}, "ground_state": {"method": "r²SCAN+rVV10", "program": "our DFT code", "energy_above_hull_meV_per_atom": 35, "magnetic_order": "none"}, "notes_on_the_results": {"notes": ["The rest of the states lies in shells that aren't named, such as most elements' outer s, or in no orbital, as between the atoms. At the conduction-band bottom it is so large that the named shells are a poor description. Most metals' empty p shells aren't projected on, so their neighbours' counts and shares take in part of that weight."]}, "run_times": {"this_property": ["Our DFT code, r²SCAN+rVV10 single point with density of states (64 atoms, 60 k-points, 440-point k-mesh for the density of states): 46 s on 16 vCPUs (AMD EPYC)."]}}